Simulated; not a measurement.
{"material": "amorphous Al₀.₆Si₀.₄O₁.₇ on SiGe", "family": "amorphous insulators on silicon, germanium and other cubic channels", "design": {"channel": "SiGe", "host": "Al", "guest": "Si", "share": 0.4, "nitrogen": 0}, "what": "one periodic stack of amorphous Al₀.₆Si₀.₄O₁.₇ and SiGe(001), with two interfaces", "formula": "Al30Ge44O101Si64", "method": "A stack is periodic, with two abrupt interfaces on SiGe(001), and has no native oxide, interlayer, hydrogen or fixed charge. The insulator has just enough extra anions to take the electrons of the faces' cut bonds. The channel is an unstrained, ordered cell of eight atoms, and not a random alloy. The insulator was melted and quenched between the faces by the learned potential PET-MAD, with every mass set to 25 u, under restraints that keep the channel whole, its back bonds free of anions, the anions apart and the film unpolarised. Then r²SCAN relaxed it for up to about eight steps at one k-point, with the channel's inner planes held, and lined up the two sides by the potentials at their atoms. The insulator's edges are medians over 6 cells of the glass alone, which PET-MAD quenched and r²SCAN relaxed. They are from PBE0 with 1/ε∞ of exact exchange, in one snapshot of PET-MAD's zero-point and 300 K vibrations. The channel's edges are HSE06's at r²SCAN's lattice, with the valence edge raised as spin–orbit coupling raises r²SCAN's. The code is our DFT code, but for the channel's lattice and spin–orbit shift and the glass's ε∞, which are VASP's.", "check_against_measurements": {"summary": "This method failed its check, against internal photoemission from one group on 12 channels and photoemission from seven groups on silicon. Between channels, a change in the insulator's conduction edge over the channel's valence edge was 0.68 eV off (root mean square), where 0.5 was allowed and predicting no change gives 0.70. A change of insulator was 0.69 eV off for electrons, against 0.64, and 0.87 for holes, against 0.92. Without silica, both were about twice as far off as predicting no change. Against internal photoemission, the conduction edges of insulators other than silica lay 0.5 eV too low on silicon, on average, and 0.5 eV too high on germanium. Barriers for holes were 0.7 eV too high on average, and Al₂O₃'s and HfO₂'s on silicon 0.9 to 2.3 eV too high. Nine of the alloy channels weren't compared, SiGe among them. The channel's gap, which the barrier for electrons subtracts, is unchecked, as are the density, the permittivity and the bonds.", "properties": {}}, "caveats": ["The potential feels no long-range field, and it sets where the ions near the interface end up, and so the interface's dipole. Melting eight pairs again in r²SCAN moved their mean barriers by up to 0.7 eV, and the standard errors leave that out.", "A stack has a gap if r²SCAN gives it over 0.3 eV at its one k-point. The others are averaged in, and the mean is unsound if they are the majority.", "By our own rule, a cell is partly crystallised if its cations' strongest Bragg peak is over half a perfect crystal's. Glassy ones have 0.15 to 0.4 of it, and some lie between.", "The hybrid's gaps of these glasses can miss those of real films by about 2 eV either way. Silica's is 9.9 eV against a measured 8.9 (Afanas'ev and Stesmans, 2000)."], "this_stack": {"electron_barrier_ev": 2.907, "hole_barrier_ev": 4.353, "r2scan_gap_at_one_k_point_ev": 0.398}, "mean_of_all_stacks": {"electron_barrier_ev": 3.029, "hole_barrier_ev": 4.23, "percent_with_a_gap": 80.0}, "partly_crystallised": false, "strongest_bragg_peak_of_the_cations": 0.209, "mean_atom_of_the_channel_faces": {"bonds_to_insulator_anions": 1.938, "bonds_to_insulator_cations": 0.0, "bonds_along_the_face": 0.0, "share_with_under_four_bonds": 0.062}, "largest_force_left_ev_angstrom": 0.13, "quench_ps": 14.1, "structure_from_learned_potential": {"lattice_angstrom": [[11.106, 0.0, 0.0], [0.0, 11.106, 0.0], [0.0, 0.0, 32.326]], "sites_fractional": [["Si", 0.9796, 0.9836, 0.4366], ["Ge", 0.2791, 0.2642, 0.4255], ["Si", 0.0128, 0.4971, 0.4212], ["Ge", 0.2753, 0.7696, 0.4244], ["Si", 0.5003, 0.9669, 0.4233], ["Ge", 0.7356, 0.253, 0.4312], ["Si", 0.4768, 0.4804, 0.4271], ["Ge", 0.7694, 0.7821, 0.4226], ["Si", 0.1315, 0.369, 0.3837], ["Ge", 0.3968, 0.1232, 0.3858], ["Si", 0.1192, 0.8845, 0.3896], ["Ge", 0.3822, 0.6231, 0.3837], ["Si", 0.6216, 0.3814, 0.386], ["Ge", 0.8755, 0.1215, 0.3909], ["Si", 0.6285, 0.8742, 0.3776], ["Ge", 0.8854, 0.6292, 0.3857], ["Si", 0.9979, 0.246, 0.3451], ["Ge", 0.2494, 0.0055, 0.3455], ["Si", 0.0099, 0.7554, 0.3438], ["Ge", 0.2479, 0.5035, 0.3421], ["Si", 0.5088, 0.2531, 0.3426], ["Ge", 0.7532, 0.0088, 0.342], ["Si", 0.5033, 0.746, 0.3408], ["Ge", 0.7492, 0.5038, 0.3441], ["Si", 0.1223, 0.125, 0.3006], ["Ge", 0.3778, 0.375, 0.3006], ["Si", 0.1223, 0.625, 0.3006], ["Ge", 0.3778, 0.875, 0.3006], ["Si", 0.6223, 0.125, 0.3006], ["Ge", 0.8778, 0.375, 0.3006], ["Si", 0.6223, 0.625, 0.3006], ["Ge", 0.8778, 0.875, 0.3006], ["Si", 0.0027, 0.0, 0.2577], ["Ge", 0.2472, 0.25, 0.2577], ["Si", 0.0027, 0.5, 0.2577], ["Ge", 0.2472, 0.75, 0.2577], ["Si", 0.5027, 0.0, 0.2577], ["Ge", 0.7472, 0.25, 0.2577], ["Si", 0.5027, 0.5, 0.2577], ["Ge", 0.7472, 0.75, 0.2577], ["Si", 0.1223, 0.375, 0.2147], ["Ge", 0.3778, 0.125, 0.2147], ["Si", 0.1223, 0.875, 0.2147], ["Ge", 0.3778, 0.625, 0.2147], ["Si", 0.6223, 0.375, 0.2147], ["Ge", 0.8778, 0.125, 0.2147], ["Si", 0.6223, 0.875, 0.2147], ["Ge", 0.8778, 0.625, 0.2147], ["Si", 0.0027, 0.25, 0.1718], ["Ge", 0.2472, 0.0, 0.1718], ["Si", 0.0027, 0.75, 0.1718], ["Ge", 0.2472, 0.5, 0.1718], ["Si", 0.5027, 0.25, 0.1718], ["Ge", 0.7472, 0.0, 0.1718], ["Si", 0.5027, 0.75, 0.1718], ["Ge", 0.7472, 0.5, 0.1718], ["Si", 0.1223, 0.125, 0.1288], ["Ge", 0.3778, 0.375, 0.1288], ["Si", 0.1223, 0.625, 0.1288], ["Ge", 0.3778, 0.875, 0.1288], ["Si", 0.6223, 0.125, 0.1288], ["Ge", 0.8778, 0.375, 0.1288], ["Si", 0.6223, 0.625, 0.1288], ["Ge", 0.8778, 0.875, 0.1288], ["Si", 0.9983, 0.0062, 0.0878], ["Ge", 0.2494, 0.2535, 0.0823], ["Si", 0.0107, 0.4926, 0.0837], ["Ge", 0.2544, 0.7435, 0.0844], ["Si", 0.5078, 0.9977, 0.0844], ["Ge", 0.7533, 0.2488, 0.0841], ["Si", 0.5029, 0.5, 0.0848], ["Ge", 0.757, 0.7444, 0.0857], ["Si", 0.1337, 0.3829, 0.0346], ["Ge", 0.3895, 0.1296, 0.0408], ["Si", 0.1174, 0.8774, 0.0498], ["Ge", 0.395, 0.6281, 0.0372], ["Si", 0.6256, 0.3771, 0.0424], ["Ge", 0.8999, 0.1373, 0.04], ["Si", 0.6416, 0.8757, 0.0431], ["Ge", 0.8901, 0.6209, 0.0419], ["Si", 0.048, 0.2255, 0.9912], ["Ge", 0.235, 0.0069, 0.0075], ["Si", 0.0201, 0.7499, 0.0031], ["Ge", 0.2701, 0.5118, 0.9834], ["Si", 0.5386, 0.232, 0.998], ["Ge", 0.7572, 0.0209, 0.9996], ["Si", 0.5516, 0.737, 0.9983], ["Ge", 0.7415, 0.5143, 0.9998], ["O", 0.5315, 0.6419, 0.8748], ["O", 0.573, 0.4134, 0.6582], ["O", 0.2995, 0.1365, 0.8105], ["O", 0.1965, 0.7313, 0.7702], ["O", 0.3986, 0.2231, 0.8843], ["O", 0.2282, 0.5052, 0.7925], ["O", 0.3628, 0.9223, 0.7822], ["O", 0.7853, 0.4574, 0.9522], ["O", 0.9538, 0.8176, 0.9642], ["O", 0.874, 0.0944, 0.6558], ["Al", 0.6586, 0.4447, 0.7663], ["Al", 0.7959, 0.0995, 0.9034], ["O", 0.023, 0.5108, 0.7489], ["O", 0.2307, 0.0559, 0.7361], ["Si", 0.6437, 0.6217, 0.8457], ["O", 0.4637, 0.6264, 0.6628], ["O", 0.4265, 0.1014, 0.5046], ["O", 0.7781, 0.9497, 0.7138], ["Al", 0.8519, 0.7918, 0.713], ["Al", 0.8701, 0.4055, 0.5914], ["Al", 0.0247, 0.9903, 0.8627], ["O", 0.4774, 0.0386, 0.9201], ["O", 0.173, 0.2671, 0.8811], ["O", 0.5116, 0.233, 0.6085], ["O", 0.0905, 0.4651, 0.6745], ["O", 0.8645, 0.8111, 0.6554], ["O", 0.4678, 0.1117, 0.7514], ["O", 0.0305, 0.3886, 0.8156], ["Al", 0.0474, 0.7859, 0.7843], ["O", 0.6998, 0.7545, 0.834], ["O", 0.2147, 0.0292, 0.538], ["Al", 0.168, 0.8231, 0.6608], ["Al", 0.4892, 0.5783, 0.5562], ["O", 0.3394, 0.8195, 0.8986], ["O", 0.0765, 0.948, 0.675], ["Al", 0.3049, 0.3574, 0.8992], ["O", 0.641, 0.631, 0.9828], ["O", 0.6373, 0.127, 0.9949], ["O", 0.4312, 0.0109, 0.579], ["Si", 0.1185, 0.3058, 0.5833], ["O", 0.8525, 0.3204, 0.461], ["O", 0.8305, 0.9275, 0.7956], ["O", 0.5155, 0.449, 0.5808], ["O", 0.6362, 0.1605, 0.6957], ["O", 0.5078, 0.7886, 0.7207], ["O", 0.9814, 0.2964, 0.6103], ["Al", 0.7217, 0.0524, 0.6721], ["Si", 0.1125, 0.4258, 0.7773], ["O", 0.1834, 0.0137, 0.8767], ["O", 0.753, 0.5314, 0.8604], ["Al", 0.0878, 0.068, 0.7155], ["O", 0.1407, 0.1141, 0.981], ["O", 0.5884, 0.9974, 0.4622], ["O", 0.9859, 0.8209, 0.7372], ["O", 0.0817, 0.2522, 0.5386], ["Si", 0.3393, 0.0636, 0.77], ["O", 0.3127, 0.6243, 0.9389], ["O", 0.7655, 0.5306, 0.4779], ["O", 0.299, 0.7934, 0.694], ["O", 0.3746, 0.3867, 0.442], ["Si", 0.2825, 0.7447, 0.5209], ["Al", 0.183, 0.3303, 0.6947], ["O", 0.8909, 0.6119, 0.6946], ["O", 0.2759, 0.6945, 0.844], ["O", 0.6574, 0.1657, 0.8909], ["Si", 0.8029, 0.7824, 0.8001], ["O", 0.9931, 0.2649, 0.9473], ["O", 0.6591, 0.0139, 0.6254], ["O", 0.0872, 0.2015, 0.6826], ["O", 0.8901, 0.3665, 0.69], ["O", 0.2839, 0.9029, 0.9667], ["O", 0.7287, 0.3449, 0.6016], ["O", 0.6369, 0.0987, 0.5396], ["O", 0.4062, 0.6701, 0.7736], ["Si", 0.5742, 0.1083, 0.4957], ["O", 0.2826, 0.3842, 0.9516], ["Si", 0.2793, 0.6359, 0.7982], ["Al", 0.9457, 0.2393, 0.6621], ["Al", 0.0866, 0.5472, 0.6253], ["O", 0.2325, 0.2297, 0.5995], ["O", 0.6192, 0.2237, 0.4689], ["Al", 0.3529, 0.2278, 0.635], ["O", 0.9158, 0.3925, 0.8808], ["O", 0.1179, 0.6951, 0.6374], ["O", 0.7141, 0.1157, 0.7685], ["Al", 0.265, 0.1455, 0.8615], ["Si", 0.5886, 0.3621, 0.6118], ["O", 0.6118, 0.5514, 0.7226], ["Si", 0.4395, 0.7624, 0.6774], ["O", 0.1158, 0.7844, 0.905], ["Si", 0.3752, 0.9631, 0.6248], ["O", 0.0006, 0.9478, 0.5917], ["O", 0.5341, 0.5492, 0.4666], ["O", 0.9252, 0.7083, 0.808], ["O", 0.3554, 0.6401, 0.5443], ["Si", 0.9645, 0.486, 0.7042], ["O", 0.3732, 0.8643, 0.5193], ["O", 0.2156, 0.1974, 0.4674], ["O", 0.9379, 0.1302, 0.876], ["O", 0.6894, 0.6197, 0.6452], ["O", 0.3704, 0.0786, 0.6522], ["Si", 0.8233, 0.0246, 0.7568], ["Al", 0.215, 0.8459, 0.8631], ["Al", 0.8418, 0.653, 0.6442], ["O", 0.319, 0.333, 0.6711], ["O", 0.2538, 0.7039, 0.4732], ["Si", 0.597, 0.1777, 0.7436], ["Al", 0.3378, 0.8046, 0.75], ["Al", 0.9461, 0.9519, 0.6413], ["O", 0.8798, 0.4192, 0.5387], ["O", 0.9215, 0.5477, 0.6133], ["Al", 0.3781, 0.6234, 0.8864], ["O", 0.6062, 0.5716, 0.7985], ["O", 0.1671, 0.3261, 0.7475], ["Al", 0.1264, 0.1399, 0.5059], ["Al", 0.4189, 0.9062, 0.9348], ["O", 0.8782, 0.8808, 0.4448], ["O", 0.954, 0.0794, 0.7459], ["O", 0.1387, 0.6843, 0.9827], ["O", 0.1399, 0.4502, 0.5871], ["O", 0.677, 0.7414, 0.4643], ["Si", 0.6515, 0.6161, 0.4877], ["Si", 0.8706, 0.4366, 0.4912], ["O", 0.3865, 0.8827, 0.4337], ["O", 0.0287, 0.0439, 0.4778], ["O", 0.5831, 0.3158, 0.7566], ["O", 0.9208, 0.8935, 0.8864], ["O", 0.1598, 0.7849, 0.5425], ["Al", 0.8411, 0.5143, 0.9072], ["O", 0.6171, 0.6374, 0.5347], ["O", 0.4612, 0.8534, 0.6396], ["O", 0.7989, 0.017, 0.9472], ["Al", 0.5828, 0.0946, 0.5901], ["O", 0.3485, 0.4774, 0.8712], ["Al", 0.0156, 0.2722, 0.8939], ["Al", 0.8833, 0.4363, 0.8275], ["Al", 0.576, 0.6784, 0.7562], ["O", 0.0947, 0.885, 0.825], ["Si", 0.9669, 0.7831, 0.9149], ["Si", 0.5894, 0.5504, 0.6721], ["Si", 0.5207, 0.1722, 0.9104], ["Al", 0.1358, 0.9117, 0.572], ["O", 0.9153, 0.6515, 0.9078], ["O", 0.801, 0.4262, 0.7836], ["O", 0.5175, 0.8112, 0.9579], ["O", 0.5155, 0.2664, 0.9495], ["O", 0.9973, 0.4924, 0.4704], ["O", 0.7374, 0.7435, 0.7545], ["Al", 0.2287, 0.7599, 0.9443], ["O", 0.2441, 0.9005, 0.6152], ["Si", 0.3601, 0.0024, 0.5329]]}, "structure_after_r2scan": {"lattice_angstrom": [[11.106, 0.0, 0.0], [0.0, 11.106, 0.0], [0.0, 0.0, 32.326]], "sites_fractional": [["Si", 0.97, 0.9776, 0.4364], ["Ge", 0.2702, 0.2615, 0.4295], ["Si", 0.0099, 0.4944, 0.4234], ["Ge", 0.2663, 0.7716, 0.4241], ["Si", 0.4937, 0.9612, 0.4253], ["Ge", 0.7231, 0.2464, 0.4341], ["Si", 0.4684, 0.4756, 0.4324], ["Ge", 0.7649, 0.7768, 0.4233], ["Si", 0.1293, 0.3655, 0.3851], ["Ge", 0.3914, 0.1225, 0.3892], ["Si", 0.1137, 0.8844, 0.3893], ["Ge", 0.3794, 0.622, 0.3871], ["Si", 0.6161, 0.3807, 0.3896], ["Ge", 0.8654, 0.119, 0.3926], ["Si", 0.6243, 0.8713, 0.3792], ["Ge", 0.8839, 0.628, 0.3868], ["Si", 0.9927, 0.2438, 0.3456], ["Ge", 0.2481, 0.0047, 0.3457], ["Si", 0.0076, 0.7538, 0.3435], ["Ge", 0.2473, 0.5012, 0.3431], ["Si", 0.5049, 0.2512, 0.3442], ["Ge", 0.7492, 0.0044, 0.342], ["Si", 0.5004, 0.7428, 0.3417], ["Ge", 0.7461, 0.4992, 0.3449], ["Si", 0.1223, 0.125, 0.3006], ["Ge", 0.3778, 0.375, 0.3006], ["Si", 0.1223, 0.625, 0.3006], ["Ge", 0.3778, 0.875, 0.3006], ["Si", 0.6223, 0.125, 0.3006], ["Ge", 0.8778, 0.375, 0.3006], ["Si", 0.6223, 0.625, 0.3006], ["Ge", 0.8778, 0.875, 0.3006], ["Si", 0.0027, 0.0, 0.2577], ["Ge", 0.2472, 0.25, 0.2577], ["Si", 0.0027, 0.5, 0.2577], ["Ge", 0.2472, 0.75, 0.2577], ["Si", 0.5027, 0.0, 0.2577], ["Ge", 0.7472, 0.25, 0.2577], ["Si", 0.5027, 0.5, 0.2577], ["Ge", 0.7472, 0.75, 0.2577], ["Si", 0.1223, 0.375, 0.2147], ["Ge", 0.3778, 0.125, 0.2147], ["Si", 0.1223, 0.875, 0.2147], ["Ge", 0.3778, 0.625, 0.2147], ["Si", 0.6223, 0.375, 0.2147], ["Ge", 0.8778, 0.125, 0.2147], ["Si", 0.6223, 0.875, 0.2147], ["Ge", 0.8778, 0.625, 0.2147], ["Si", 0.0027, 0.25, 0.1718], ["Ge", 0.2472, 0.0, 0.1718], ["Si", 0.0027, 0.75, 0.1718], ["Ge", 0.2472, 0.5, 0.1718], ["Si", 0.5027, 0.25, 0.1718], ["Ge", 0.7472, 0.0, 0.1718], ["Si", 0.5027, 0.75, 0.1718], ["Ge", 0.7472, 0.5, 0.1718], ["Si", 0.1223, 0.125, 0.1288], ["Ge", 0.3778, 0.375, 0.1288], ["Si", 0.1223, 0.625, 0.1288], ["Ge", 0.3778, 0.875, 0.1288], ["Si", 0.6223, 0.125, 0.1288], ["Ge", 0.8778, 0.375, 0.1288], ["Si", 0.6223, 0.625, 0.1288], ["Ge", 0.8778, 0.875, 0.1288], ["Si", 0.9946, 0.01, 0.0893], ["Ge", 0.2455, 0.2547, 0.0828], ["Si", 0.0064, 0.4955, 0.0843], ["Ge", 0.2489, 0.7454, 0.0849], ["Si", 0.5029, 0.9996, 0.085], ["Ge", 0.7485, 0.2521, 0.0846], ["Si", 0.4987, 0.5019, 0.0852], ["Ge", 0.7508, 0.7463, 0.0876], ["Si", 0.1254, 0.3818, 0.0351], ["Ge", 0.377, 0.1248, 0.0406], ["Si", 0.1052, 0.8761, 0.0515], ["Ge", 0.3845, 0.6262, 0.0382], ["Si", 0.6155, 0.3751, 0.0424], ["Ge", 0.893, 0.1378, 0.0415], ["Si", 0.6313, 0.8713, 0.045], ["Ge", 0.8768, 0.62, 0.0445], ["Si", 0.0377, 0.2258, 0.9933], ["Ge", 0.2204, 0.0023, 0.0091], ["Si", 0.9954, 0.7547, 0.0063], ["Ge", 0.2658, 0.5002, 0.9867], ["Si", 0.5305, 0.2219, 0.9999], ["Ge", 0.7488, 0.0152, 0.0053], ["Si", 0.5395, 0.7326, 0.0012], ["Ge", 0.7324, 0.512, 0.0021], ["O", 0.4911, 0.6425, 0.8772], ["O", 0.5337, 0.4119, 0.6535], ["O", 0.2745, 0.1283, 0.8131], ["O", 0.1553, 0.7179, 0.7738], ["O", 0.3879, 0.2113, 0.8869], ["O", 0.1713, 0.4925, 0.8014], ["O", 0.3199, 0.9065, 0.7875], ["O", 0.7846, 0.4582, 0.9552], ["O", 0.9215, 0.8208, 0.9683], ["O", 0.8439, 0.0793, 0.6582], ["Al", 0.618, 0.4271, 0.7709], ["Al", 0.7853, 0.0598, 0.9023], ["O", 0.9797, 0.4752, 0.7533], ["O", 0.1926, 0.0427, 0.7407], ["Si", 0.6044, 0.6128, 0.8495], ["O", 0.4273, 0.6174, 0.6689], ["O", 0.4095, 0.0915, 0.507], ["O", 0.7404, 0.9388, 0.7163], ["Al", 0.8158, 0.783, 0.7153], ["Al", 0.8413, 0.3954, 0.5927], ["Al", 0.007, 0.9905, 0.8649], ["O", 0.4542, 0.0196, 0.9194], ["O", 0.1609, 0.2587, 0.8866], ["O", 0.4804, 0.226, 0.6085], ["O", 0.0581, 0.4506, 0.6779], ["O", 0.834, 0.7982, 0.6586], ["O", 0.4351, 0.0879, 0.7536], ["O", 0.0016, 0.331, 0.8144], ["Al", 0.0092, 0.7785, 0.7879], ["O", 0.6624, 0.7438, 0.8358], ["O", 0.1954, 0.0199, 0.5404], ["Al", 0.1385, 0.8134, 0.6623], ["Al", 0.4761, 0.5531, 0.5396], ["O", 0.307, 0.8019, 0.9015], ["O", 0.0444, 0.935, 0.678], ["Al", 0.2964, 0.345, 0.9037], ["O", 0.6327, 0.63, 0.9862], ["O", 0.6273, 0.1202, 0.0106], ["O", 0.4075, 0.9989, 0.5813], ["Si", 0.0877, 0.2938, 0.5853], ["O", 0.8372, 0.3008, 0.4682], ["O", 0.7906, 0.9154, 0.7982], ["O", 0.4928, 0.4329, 0.5716], ["O", 0.6051, 0.1507, 0.6992], ["O", 0.4677, 0.7751, 0.7274], ["O", 0.9501, 0.2834, 0.6122], ["Al", 0.6895, 0.0435, 0.6744], ["Si", 0.0807, 0.3968, 0.7792], ["O", 0.1655, 0.0049, 0.8781], ["O", 0.7042, 0.5245, 0.8688], ["Al", 0.0519, 0.0544, 0.7181], ["O", 0.1295, 0.1135, 0.9835], ["O", 0.5774, 0.9891, 0.4658], ["O", 0.9464, 0.8123, 0.7412], ["O", 0.0531, 0.2388, 0.5408], ["Si", 0.3047, 0.0483, 0.7731], ["O", 0.278, 0.6136, 0.9423], ["O", 0.7594, 0.5204, 0.4773], ["O", 0.2642, 0.7845, 0.6979], ["O", 0.3645, 0.3843, 0.4473], ["Si", 0.2642, 0.7351, 0.52], ["Al", 0.1548, 0.3172, 0.6954], ["O", 0.8618, 0.5962, 0.6983], ["O", 0.2325, 0.6822, 0.8474], ["O", 0.645, 0.1285, 0.8885], ["Si", 0.7656, 0.7699, 0.8019], ["O", 0.9864, 0.271, 0.9497], ["O", 0.6253, 0.007, 0.6281], ["O", 0.0534, 0.1903, 0.6865], ["O", 0.8548, 0.3496, 0.6912], ["O", 0.2625, 0.8952, 0.9684], ["O", 0.6988, 0.3365, 0.602], ["O", 0.6164, 0.0961, 0.5424], ["O", 0.3618, 0.6484, 0.7776], ["Si", 0.5572, 0.1021, 0.4976], ["O", 0.3013, 0.3713, 0.9572], ["Si", 0.2339, 0.6197, 0.8019], ["Al", 0.9143, 0.2251, 0.6632], ["Al", 0.0553, 0.5356, 0.6284], ["O", 0.199, 0.2166, 0.6028], ["O", 0.601, 0.2172, 0.4704], ["Al", 0.3253, 0.2183, 0.6356], ["O", 0.8988, 0.395, 0.8809], ["O", 0.0875, 0.6822, 0.6416], ["O", 0.678, 0.1033, 0.7721], ["Al", 0.2495, 0.1381, 0.8646], ["Si", 0.5563, 0.357, 0.6075], ["O", 0.5737, 0.531, 0.7256], ["Si", 0.4052, 0.7542, 0.6822], ["O", 0.0809, 0.7912, 0.9087], ["Si", 0.3501, 0.9538, 0.6272], ["O", 0.9796, 0.9297, 0.5947], ["O", 0.5214, 0.5336, 0.477], ["O", 0.8891, 0.6998, 0.8117], ["O", 0.3421, 0.6258, 0.538], ["Si", 0.9302, 0.4672, 0.7063], ["O", 0.3543, 0.8548, 0.5207], ["O", 0.2057, 0.205, 0.4734], ["O", 0.9249, 0.1279, 0.8786], ["O", 0.6571, 0.6162, 0.6526], ["O", 0.3433, 0.0706, 0.6541], ["Si", 0.7866, 0.0127, 0.7594], ["Al", 0.1853, 0.8367, 0.8649], ["Al", 0.8104, 0.6396, 0.6481], ["O", 0.2906, 0.3215, 0.6722], ["O", 0.2249, 0.7077, 0.4722], ["Si", 0.5607, 0.1623, 0.7466], ["Al", 0.3012, 0.7877, 0.7543], ["Al", 0.9165, 0.937, 0.6429], ["O", 0.8649, 0.4201, 0.5413], ["O", 0.8898, 0.5344, 0.6175], ["Al", 0.3404, 0.617, 0.8888], ["O", 0.5692, 0.5579, 0.8022], ["O", 0.1564, 0.3171, 0.7485], ["Al", 0.1107, 0.1339, 0.5072], ["Al", 0.3952, 0.8894, 0.9357], ["O", 0.8692, 0.876, 0.4478], ["O", 0.9182, 0.0672, 0.749], ["O", 0.1091, 0.6871, 0.9858], ["O", 0.1089, 0.4375, 0.5908], ["O", 0.6664, 0.7293, 0.4633], ["Si", 0.6511, 0.6091, 0.4899], ["Si", 0.8607, 0.4246, 0.4931], ["O", 0.3798, 0.8793, 0.4377], ["O", 0.0219, 0.0357, 0.4778], ["O", 0.5407, 0.2984, 0.7616], ["O", 0.886, 0.9098, 0.8915], ["O", 0.1466, 0.7712, 0.5459], ["Al", 0.8154, 0.5166, 0.9072], ["O", 0.6154, 0.6281, 0.537], ["O", 0.4337, 0.8468, 0.6457], ["O", 0.7739, 0.023, 0.9527], ["Al", 0.5549, 0.0876, 0.5913], ["O", 0.3193, 0.4689, 0.875], ["Al", 0.9997, 0.2706, 0.8959], ["Al", 0.8629, 0.3935, 0.8272], ["Al", 0.5411, 0.6602, 0.759], ["O", 0.0589, 0.8761, 0.8291], ["Si", 0.9327, 0.7898, 0.9186], ["Si", 0.5527, 0.54, 0.6745], ["Si", 0.512, 0.1477, 0.9094], ["Al", 0.115, 0.9004, 0.573], ["O", 0.8783, 0.6615, 0.9088], ["O", 0.7575, 0.4027, 0.7907], ["O", 0.4949, 0.8014, 0.9611], ["O", 0.5241, 0.2362, 0.95], ["O", 0.988, 0.4748, 0.4718], ["O", 0.7017, 0.7286, 0.7564], ["Al", 0.198, 0.7537, 0.9469], ["O", 0.2189, 0.8903, 0.6182], ["Si", 0.3404, 0.992, 0.5342]]}, "definitions": "The barrier for holes is the channel's valence edge less the insulator's, and that for electrons is the insulator's conduction edge less the channel's. By our own rule, the glass's valence edge passes over one filled level for every 20 anions, which in oxides usually puts it 0.2 to 0.7 eV under the highest, and with nitrogen can put it further. Its conduction edge passes over up to as many empty levels that are spread over fewer than ten atoms.", "run_times": ["r²SCAN and HSE06 on the channel's crystal in our DFT code (8 atoms): 40 s on 16 vCPUs (AMD EPYC).", "melt, quench and vibrations of the glass with PET-MAD, 6 runs (116 atoms): 2,317 to 2,415 s each on 4 vCPUs (AMD EPYC).", "r²SCAN relaxation of the glass in our DFT code, 6 runs (116 atoms): 118 to 211 s each on 16 vCPUs (AMD EPYC, Intel Xeon).", "levels of the glass in our DFT code, once with HSE06 and twice with dielectric-dependent PBE0, 6 runs (116 atoms): 167 to 314 s each on 16 vCPUs (AMD EPYC, Intel Xeon).", "melt and quench of the insulator on the channel with PET-MAD, 10 runs (239 atoms): 990 to 1,347 s each on 16 vCPUs (AMD EPYC).", "r²SCAN relaxation of the stack in our DFT code, 10 runs (239 atoms): 164 to 600 s each on 16 vCPUs (AMD EPYC, Intel Xeon)."]}